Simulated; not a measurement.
{"material": "amorphous Al₆₁Si₂₁Ti₁₈ oxide", "family": "silicate glasses and oxynitrides", "design": {"base": "Al", "second": "Ti", "second_percent": 18, "third": "Si", "third_percent": 21, "fourth": null, "fourth_percent": 0, "nitrogen": 0}, "nominal_atomic_percent": {"Al": 22.63, "O": 62.89, "Si": 7.79, "Ti": 6.68}, "method": "One cell of this glass, which learned potentials quenched from the melt and DFT then relaxed. One cell's values scatter about the glass's. Springs kept the hot anions from pairing. So fast a quench leaves more disorder than a real glass has, and the composition may really crystallise or unmix. VASP then calculated the cells in r²SCAN+rVV10 at one k-point, without spin. A cell counts as relaxed if no force is over 0.15 eV/Å. A learned potential proposes how the ions follow a strain or a field, and directions in which it slides are pinned. That can leave one cell's modulus a fifth too high. The moduli are Voigt's averages, an upper bound. Neighbours are counted within 1.32 times the cation's usual distance to its three nearest anions, and their means are over the cations. The mean bond length averages each kind of bond's median. The formation energy is from the elements' crystals and molecules, whose runs had their own cutoff and k-meshes, with no correction. The electrons' responses are plain r²SCAN's. The spectrum is of independent electrons on a finer mesh, with the empty bands raised by HSE06's shift. Tauc's line is fitted where α is 30,000 to 200,000 per cm, and no gap is given where it ends well below the cells' lowest transitions. The index is at 633 nm, from ε∞ in a finite field, with that spectrum's dispersion.", "check_against_measurements": {"summary": "Against measurements on dense films and bulk glasses of oxides and oxynitrides, this method's mean error, and its root-mean-square error in a change, were: density 1% low and 5% (45 cases); Young's modulus 18% low and 21% (29 cases); index 1% high and 3% (34 cases); dielectric constant κ 3% low and 37% (76 cases); Tauc gap 13% low and 23% (31 cases, and 1 with no value). Over amorphous materials of all sorts, they were 1% high and 2% for 50 bond lengths, and 1% high and 13% for 53 coordination numbers. No formation energy or thermal conductivity was compared.", "properties": {"density": {"bar": "met", "least_change_taken_as_resolved": "12%"}, "Young's modulus": {"bar": "missed, with an error in a change of 21% (23% among films), against a bar of 11% and 64% for predicting no change", "least_change_taken_as_resolved": "26%"}, "refractive index": {"bar": "missed, with an error in a change of 4.1% among films, against a bar of 3.5% and 19% for predicting no change", "least_change_taken_as_resolved": "7%"}, "dielectric constant κ": {"bar": "missed, with an error in a change of 37% (45% among films), against a bar of 15% and 90% for predicting no change", "least_change_taken_as_resolved": "45%"}, "Tauc gap": {"bar": "missed, with an error in a change of 23%, against a bar of 9% and 39% for predicting no change", "least_change_taken_as_resolved": "26%"}, "mean bond length": {"bar": "missed, with an error in a change of 2.7% among films, against a bar of 2% and 22% for predicting no change", "least_change_taken_as_resolved": "4%"}, "mean coordination number": {"bar": "missed, with an error in a change of 13% (15% among films), against a bar of 10% and 69% for predicting no change", "least_change_taken_as_resolved": "17%"}}}, "atoms_in_the_cell": {"Al": 22, "O": 63, "Si": 8, "Ti": 7}, "density_g_per_cm3": 3.009, "youngs_modulus_gpa": 108.041, "mean_coordination": 4.595, "mean_bond_length_angstrom": 1.8, "formation_energy_ev_per_atom": -3.153, "static_dielectric_constant": 8.561, "refractive_index": 1.739, "tauc_gap_ev": 4.664, "bulk_modulus_gpa": 81.12, "shear_modulus_gpa": 42.269, "electronic_dielectric_constant": 2.95, "hse06_gap_between_levels_at_gamma_ev": 4.183, "failures": [], "structure_from_the_learned_potential": {"cubic_cell_side_angstrom": 10.593, "positions_angstrom": {"Al": [[10.341, 9.234, 10.416], [1.176, 10.208, 7.044], [2.082, 9.267, 4.219], [7.207, 6.091, 6.634], [9.694, 4.205, 1.639], [0.716, 6.097, 0.348], [7.573, 2.609, 1.115], [5.243, 1.796, 4.5], [9.208, 6.986, 8.805], [10.355, 1.651, 0.091], [2.264, 7.08, 6.41], [1.86, 0.395, 1.857], [6.41, 8.457, 7.912], [10.501, 3.692, 4.655], [4.836, 1.333, 1.726], [7.341, 7.623, 4.016], [2.937, 1.161, 9.666], [5.445, 2.859, 9.599], [2.146, 8.428, 0.827], [5.663, 0.51, 7.618], [3.393, 9.438, 8.429], [4.667, 9.412, 3.077]], "O": [[0.836, 4.343, 1.021], [0.095, 1.053, 7.351], [8.031, 1.352, 2.223], [1.863, 6.801, 1.719], [6.095, 1.139, 5.972], [6.001, 2.028, 0.532], [3.688, 2.817, 9.519], [9.287, 3.27, 5.885], [8.455, 8.86, 4.358], [1.242, 5.831, 6.993], [10.064, 9.584, 6.367], [2.771, 9.316, 2.455], [3.501, 8.627, 10.118], [4.414, 0.341, 8.919], [7.807, 4.155, 2.035], [4.623, 2.766, 2.853], [6.176, 8.7, 9.639], [8.738, 6.43, 7.301], [3.611, 4.352, 1.13], [2.046, 0.034, 8.569], [10.34, 5.745, 9.33], [3.715, 2.038, 5.323], [8.074, 6.756, 10.282], [5.657, 8.12, 3.847], [0.872, 7.747, 10.312], [7.293, 10.105, 7.798], [2.83, 4.757, 3.61], [7.571, 6.979, 2.377], [2.049, 5.1, 9.41], [9.178, 2.958, 0.353], [6.238, 4.367, 9.99], [1.932, 7.431, 4.676], [5.108, 6.862, 0.48], [3.978, 6.757, 6.197], [5.24, 0.497, 3.243], [1.234, 9.945, 0.569], [1.846, 0.121, 5.504], [9.254, 8.653, 1.071], [9.514, 8.731, 8.817], [7.463, 5.937, 4.769], [4.872, 9.247, 7.282], [0.15, 5.29, 3.993], [0.397, 9.28, 3.794], [6.678, 7.84, 6.188], [5.218, 9.429, 1.398], [0.028, 1.062, 1.784], [6.785, 4.378, 6.884], [2.156, 1.277, 3.313], [3.314, 0.993, 0.889], [1.161, 2.728, 5.347], [6.112, 2.164, 8.164], [5.298, 5.241, 3.05], [3.796, 9.36, 4.713], [9.778, 6.025, 1.39], [9.675, 0.309, 9.788], [9.525, 0.705, 4.332], [6.607, 3.118, 4.562], [9.863, 3.052, 3.124], [1.39, 2.114, 10.221], [0.265, 3.569, 8.007], [2.168, 8.618, 7.257], [6.19, 6.623, 8.191], [8.562, 1.922, 7.754]], "Si": [[0.813, 5.054, 8.299], [4.058, 4.273, 2.673], [9.47, 1.436, 2.899], [2.247, 1.62, 4.878], [9.742, 9.693, 4.711], [8.634, 7.209, 1.233], [9.999, 2.5, 7.157], [5.054, 8.474, 0.149]], "Ti": [[2.361, 3.736, 10.588], [1.629, 6.097, 3.431], [4.871, 8.148, 5.613], [6.887, 4.653, 3.59], [7.155, 2.726, 6.59], [9.088, 10.453, 8.003], [6.304, 6.118, 9.925]]}}, "structure_relaxed_by_dft": {"cubic_cell_side_angstrom": 10.605, "positions_angstrom": {"Al": [[10.362, 9.249, 10.427], [1.176, 10.221, 7.068], [2.091, 9.293, 4.224], [7.224, 6.094, 6.635], [9.702, 4.207, 1.634], [0.722, 6.096, 0.357], [7.581, 2.61, 1.116], [5.246, 1.802, 4.501], [9.222, 6.997, 8.828], [10.374, 1.654, 0.087], [2.272, 7.088, 6.414], [1.866, 0.393, 1.854], [6.425, 8.457, 7.912], [10.512, 3.704, 4.658], [4.827, 1.358, 1.735], [7.343, 7.633, 4.04], [2.937, 1.165, 9.671], [5.449, 2.861, 9.616], [2.149, 8.43, 0.83], [5.679, 0.496, 7.634], [3.397, 9.445, 8.44], [4.676, 9.427, 3.073]], "O": [[0.835, 4.336, 1.012], [0.096, 1.059, 7.375], [8.045, 1.359, 2.229], [1.867, 6.805, 1.72], [6.096, 1.134, 5.979], [5.998, 2.039, 0.542], [3.693, 2.819, 9.529], [9.296, 3.268, 5.886], [8.46, 8.874, 4.377], [1.25, 5.841, 7.003], [10.075, 9.608, 6.383], [2.78, 9.316, 2.456], [3.507, 8.624, 10.126], [4.41, 0.343, 8.916], [7.813, 4.155, 2.034], [4.606, 2.78, 2.865], [6.177, 8.707, 9.637], [8.744, 6.468, 7.316], [3.613, 4.373, 1.128], [2.042, 0.023, 8.592], [10.348, 5.745, 9.347], [3.722, 2.047, 5.332], [8.088, 6.766, 10.296], [5.66, 8.134, 3.849], [0.869, 7.751, 10.326], [7.302, 10.104, 7.797], [2.828, 4.787, 3.614], [7.592, 6.991, 2.399], [2.053, 5.101, 9.418], [9.187, 2.951, 0.349], [6.255, 4.363, 9.98], [1.947, 7.454, 4.685], [5.133, 6.861, 0.473], [3.991, 6.778, 6.199], [5.237, 0.507, 3.24], [1.238, 9.951, 0.576], [1.859, 0.123, 5.533], [9.269, 8.663, 1.066], [9.547, 8.743, 8.828], [7.47, 5.943, 4.781], [4.88, 9.248, 7.299], [0.145, 5.311, 4.015], [0.401, 9.287, 3.818], [6.675, 7.844, 6.175], [5.226, 9.426, 1.397], [0.038, 1.073, 1.784], [6.797, 4.384, 6.88], [2.159, 1.237, 3.33], [3.313, 1.003, 0.888], [1.16, 2.729, 5.336], [6.117, 2.155, 8.183], [5.319, 5.25, 3.055], [3.806, 9.39, 4.714], [9.79, 6.025, 1.394], [9.691, 0.307, 9.803], [9.542, 0.709, 4.342], [6.597, 3.121, 4.566], [9.884, 3.062, 3.124], [1.393, 2.118, 10.214], [0.247, 3.58, 8.012], [2.177, 8.628, 7.264], [6.216, 6.626, 8.193], [8.558, 1.908, 7.75]], "Si": [[0.811, 5.061, 8.309], [4.061, 4.299, 2.677], [9.489, 1.442, 2.906], [2.253, 1.617, 4.889], [9.751, 9.707, 4.725], [8.645, 7.218, 1.241], [10.0, 2.5, 7.165], [5.065, 8.475, 0.144]], "Ti": [[2.364, 3.737, 10.597], [1.617, 6.125, 3.444], [4.869, 8.18, 5.614], [6.908, 4.653, 3.599], [7.14, 2.723, 6.604], [9.099, 10.459, 8.018], [6.322, 6.117, 9.926]]}}, "run_times": ["melt and quench on the learned potential PET-MAD-S 1.6 (with VASP's single points, to correct its pressure), 6 runs (97 to 102 atoms): 5,914 to 6,830 s each on 4 vCPUs (AMD EPYC).", "r²SCAN+rVV10 relaxation in VASP, 6 runs (97 to 102 atoms): 460 to 1,266 s each on 16 vCPUs (AMD EPYC).", "r²SCAN response to a field in VASP, 4 runs (97 to 102 atoms): 921 to 1,720 s each on 16 vCPUs (AMD EPYC, Intel Xeon).", "r²SCAN+rVV10 force constants in VASP, 4 runs (97 to 102 atoms): 472 to 968 s each on 16 vCPUs (AMD EPYC, Intel Xeon).", "r²SCAN+rVV10 elastic constants in VASP, 6 runs (97 to 102 atoms): 925 to 1,342 s each on 16 vCPUs (AMD EPYC).", "HSE06 levels in VASP, 4 runs (97 to 102 atoms): 122 to 226 s each on 16 vCPUs (AMD EPYC).", "r²SCAN optical spectrum in VASP, 4 runs (97 to 102 atoms): 384 to 673 s each on 16 vCPUs (AMD EPYC)."]}